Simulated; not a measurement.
{"material": "amorphous Ta₀.₆La₀.₄O₂.₁ on Si₃Ge", "family": "amorphous insulators on silicon, germanium and other cubic channels", "design": {"channel": "Si3Ge", "host": "Ta", "guest": "La", "share": 0.4, "nitrogen": 0}, "what": "one periodic stack of amorphous Ta₀.₆La₀.₄O₂.₁ and Si₃Ge(001), with two interfaces", "formula": "La14Ta20Ge24O87Si64", "method": "A stack is periodic, with two abrupt interfaces on Si₃Ge(001), and has no native oxide, interlayer, hydrogen or fixed charge. The insulator has just enough extra anions to take the electrons of the faces' cut bonds. The channel is an unstrained, ordered cell of eight atoms, and not a random alloy. The insulator was melted and quenched between the faces by the learned potential PET-MAD, with every mass set to 25 u, under restraints that keep the channel whole, its back bonds free of anions, the anions apart and the film unpolarised. Then r²SCAN relaxed it for up to about eight steps at one k-point, with the channel's inner planes held, and lined up the two sides by the potentials at their atoms. The insulator's edges are medians over 6 cells of the glass alone, which PET-MAD quenched and r²SCAN relaxed. They are from PBE0 with 1/ε∞ of exact exchange, in one snapshot of PET-MAD's zero-point and 300 K vibrations. The channel's edges are HSE06's at r²SCAN's lattice, with the valence edge raised as spin–orbit coupling raises r²SCAN's. The code is our DFT code, but for the channel's lattice and spin–orbit shift and the glass's ε∞, which are VASP's.", "check_against_measurements": {"summary": "This method failed its check, against internal photoemission from one group on 12 channels and photoemission from seven groups on silicon. Between channels, a change in the insulator's conduction edge over the channel's valence edge was 0.68 eV off (root mean square), where 0.5 was allowed and predicting no change gives 0.70. A change of insulator was 0.69 eV off for electrons, against 0.64, and 0.87 for holes, against 0.92. Without silica, both were about twice as far off as predicting no change. Against internal photoemission, the conduction edges of insulators other than silica lay 0.5 eV too low on silicon, on average, and 0.5 eV too high on germanium. Barriers for holes were 0.7 eV too high on average, and Al₂O₃'s and HfO₂'s on silicon 0.9 to 2.3 eV too high. Nine of the alloy channels weren't compared, SiGe among them. The channel's gap, which the barrier for electrons subtracts, is unchecked, as are the density, the permittivity and the bonds.", "properties": {}}, "caveats": ["The potential feels no long-range field, and it sets where the ions near the interface end up, and so the interface's dipole. Melting eight pairs again in r²SCAN moved their mean barriers by up to 0.7 eV, and the standard errors leave that out.", "A stack has a gap if r²SCAN gives it over 0.3 eV at its one k-point. The others are averaged in, and the mean is unsound if they are the majority.", "By our own rule, a cell is partly crystallised if its cations' strongest Bragg peak is over half a perfect crystal's. Glassy ones have 0.15 to 0.4 of it, and some lie between.", "The hybrid's gaps of these glasses can miss those of real films by about 2 eV either way. Silica's is 9.9 eV against a measured 8.9 (Afanas'ev and Stesmans, 2000)."], "against_photoemission": "This very pair wasn't compared. In the check's Ta₂O₅ on Si, the barrier for holes is 0.53 eV above one group's measured value. This design may miss by another amount.", "this_stack": {"electron_barrier_ev": 1.458, "hole_barrier_ev": 3.492, "r2scan_gap_at_one_k_point_ev": 1.07}, "mean_of_all_stacks": {"electron_barrier_ev": 1.637, "hole_barrier_ev": 3.313, "percent_with_a_gap": 100.0}, "partly_crystallised": false, "strongest_bragg_peak_of_the_cations": 0.236, "mean_atom_of_the_channel_faces": {"bonds_to_insulator_anions": 2.062, "bonds_to_insulator_cations": 0.0, "bonds_along_the_face": 0.0, "share_with_under_four_bonds": 0.0}, "largest_force_left_ev_angstrom": 0.045, "quench_ps": 14.1, "structure_from_learned_potential": {"lattice_angstrom": [[10.99, 0.0, 0.0], [0.0, 10.99, 0.0], [0.0, 0.0, 32.653]], "sites_fractional": [["Si", 0.9701, 0.9895, 0.4297], ["Si", 0.2832, 0.2809, 0.4235], ["Si", 0.0272, 0.5331, 0.4209], ["Si", 0.2438, 0.7237, 0.4228], ["Si", 0.5353, 0.0162, 0.4219], ["Si", 0.7252, 0.2325, 0.4203], ["Si", 0.4742, 0.4959, 0.4188], ["Si", 0.7682, 0.7793, 0.4216], ["Ge", 0.1262, 0.375, 0.382], ["Si", 0.3833, 0.1275, 0.3838], ["Ge", 0.1249, 0.8803, 0.3877], ["Si", 0.3709, 0.6272, 0.3746], ["Ge", 0.6193, 0.3781, 0.3803], ["Si", 0.8767, 0.128, 0.3816], ["Ge", 0.6304, 0.8783, 0.3762], ["Si", 0.8799, 0.6356, 0.381], ["Si", 0.0005, 0.2501, 0.3386], ["Ge", 0.2513, 0.0023, 0.3408], ["Si", 0.0046, 0.7574, 0.3386], ["Ge", 0.2476, 0.4976, 0.335], ["Si", 0.4987, 0.2497, 0.3373], ["Ge", 0.7572, 0.0063, 0.3354], ["Si", 0.5012, 0.7517, 0.336], ["Ge", 0.7536, 0.5041, 0.3387], ["Si", 0.1236, 0.1264, 0.2945], ["Si", 0.3764, 0.3736, 0.2945], ["Si", 0.1236, 0.6264, 0.2945], ["Si", 0.3764, 0.8736, 0.2945], ["Si", 0.6236, 0.1264, 0.2945], ["Si", 0.8764, 0.3736, 0.2945], ["Si", 0.6236, 0.6264, 0.2945], ["Si", 0.8764, 0.8736, 0.2945], ["Si", 0.9986, 0.0014, 0.2534], ["Si", 0.2514, 0.2486, 0.2534], ["Si", 0.9986, 0.5014, 0.2534], ["Si", 0.2514, 0.7486, 0.2534], ["Si", 0.4986, 0.0014, 0.2534], ["Si", 0.7514, 0.2486, 0.2534], ["Si", 0.4986, 0.5014, 0.2534], ["Si", 0.7514, 0.7486, 0.2534], ["Ge", 0.1236, 0.3736, 0.2113], ["Si", 0.3764, 0.1264, 0.2113], ["Ge", 0.1236, 0.8736, 0.2113], ["Si", 0.3764, 0.6264, 0.2113], ["Ge", 0.6236, 0.3736, 0.2113], ["Si", 0.8764, 0.1264, 0.2113], ["Ge", 0.6236, 0.8736, 0.2113], ["Si", 0.8764, 0.6264, 0.2113], ["Si", 0.9986, 0.2486, 0.1683], ["Ge", 0.2514, 0.0014, 0.1683], ["Si", 0.9986, 0.7486, 0.1683], ["Ge", 0.2514, 0.5014, 0.1683], ["Si", 0.4986, 0.2486, 0.1683], ["Ge", 0.7514, 0.0014, 0.1683], ["Si", 0.4986, 0.7486, 0.1683], ["Ge", 0.7514, 0.5014, 0.1683], ["Si", 0.1236, 0.1264, 0.1262], ["Si", 0.3764, 0.3736, 0.1262], ["Si", 0.1236, 0.6264, 0.1262], ["Si", 0.3764, 0.8736, 0.1262], ["Si", 0.6236, 0.1264, 0.1262], ["Si", 0.8764, 0.3736, 0.1262], ["Si", 0.6236, 0.6264, 0.1262], ["Si", 0.8764, 0.8736, 0.1262], ["Si", 0.0065, 0.993, 0.0853], ["Si", 0.2539, 0.2487, 0.0833], ["Si", 0.9936, 0.5044, 0.0844], ["Si", 0.2565, 0.7468, 0.0859], ["Si", 0.501, 0.9961, 0.084], ["Si", 0.7586, 0.2447, 0.0841], ["Si", 0.503, 0.4923, 0.0854], ["Si", 0.7478, 0.7519, 0.0828], ["Ge", 0.1096, 0.367, 0.0431], ["Si", 0.387, 0.1237, 0.0416], ["Ge", 0.1179, 0.8528, 0.0429], ["Si", 0.3787, 0.6173, 0.045], ["Ge", 0.6278, 0.3655, 0.042], ["Si", 0.8856, 0.1153, 0.0427], ["Ge", 0.6092, 0.8611, 0.0372], ["Si", 0.8792, 0.637, 0.0404], ["Si", 0.0191, 0.2172, 0.9974], ["Ge", 0.2356, 0.008, 0.0029], ["Si", 0.0016, 0.7328, 0.9865], ["Ge", 0.2229, 0.5161, 0.0038], ["Si", 0.5375, 0.2168, 0.9988], ["Ge", 0.7462, 0.0015, 0.9995], ["Si", 0.5016, 0.7054, 0.9949], ["Ge", 0.7358, 0.5155, 0.0002], ["La", 0.3323, 0.5928, 0.9022], ["Ta", 0.5226, 0.0323, 0.7416], ["O", 0.4606, 0.5439, 0.7911], ["O", 0.0582, 0.358, 0.5229], ["La", 0.9941, 0.4802, 0.9321], ["Ta", 0.1911, 0.2591, 0.5247], ["O", 0.9019, 0.0747, 0.7425], ["O", 0.5134, 0.1097, 0.6846], ["O", 0.9132, 0.6999, 0.9451], ["Ta", 0.4251, 0.416, 0.7581], ["O", 0.309, 0.2922, 0.6531], ["Ta", 0.9447, 0.8975, 0.9156], ["O", 0.7744, 0.847, 0.7754], ["O", 0.6252, 0.6301, 0.9803], ["O", 0.2612, 0.736, 0.6709], ["O", 0.8625, 0.2156, 0.5294], ["O", 0.5537, 0.4147, 0.7223], ["O", 0.2499, 0.4446, 0.9552], ["Ta", 0.416, 0.3233, 0.6064], ["O", 0.2374, 0.2377, 0.4701], ["La", 0.0427, 0.6706, 0.8389], ["O", 0.0159, 0.8316, 0.7834], ["O", 0.8778, 0.5382, 0.8659], ["O", 0.6533, 0.1517, 0.7495], ["O", 0.792, 0.8977, 0.6542], ["O", 0.1273, 0.1147, 0.5402], ["O", 0.8678, 0.2889, 0.8538], ["O", 0.6927, 0.7443, 0.4634], ["O", 0.4794, 0.2987, 0.7991], ["Ta", 0.5733, 0.9398, 0.8571], ["O", 0.1369, 0.6247, 0.436], ["O", 0.3593, 0.7803, 0.7579], ["O", 0.1077, 0.6236, 0.9814], ["O", 0.6872, 0.4438, 0.8156], ["La", 0.2017, 0.8775, 0.7186], ["O", 0.8415, 0.9267, 0.5317], ["O", 0.6165, 0.284, 0.8807], ["O", 0.2855, 0.9855, 0.6628], ["O", 0.4124, 0.7135, 0.957], ["O", 0.3537, 0.0525, 0.7447], ["O", 0.6315, 0.1242, 0.4358], ["O", 0.3721, 0.3668, 0.8718], ["Ta", 0.6655, 0.8062, 0.6631], ["O", 0.8815, 0.8084, 0.8712], ["O", 0.0737, 0.3147, 0.7123], ["Ta", 0.8847, 0.3729, 0.4999], ["O", 0.5755, 0.8848, 0.7181], ["O", 0.0607, 0.2987, 0.6203], ["O", 0.3215, 0.3311, 0.5566], ["O", 0.7814, 0.4727, 0.9499], ["O", 0.8896, 0.6078, 0.7799], ["La", 0.5913, 0.6992, 0.7592], ["La", 0.3232, 0.1401, 0.8141], ["O", 0.043, 0.4373, 0.8092], ["O", 0.4076, 0.4953, 0.6269], ["La", 0.9559, 0.6505, 0.641], ["O", 0.8077, 0.4713, 0.5344], ["O", 0.808, 0.9728, 0.9487], ["O", 0.9473, 0.045, 0.8879], ["O", 0.1149, 0.8635, 0.8939], ["Ta", 0.4333, 0.0298, 0.6432], ["O", 0.1604, 0.5194, 0.6527], ["O", 0.5076, 0.9269, 0.4606], ["Ta", 0.2672, 0.9469, 0.8941], ["O", 0.8713, 0.8783, 0.4356], ["O", 0.9326, 0.084, 0.5908], ["Ta", 0.1507, 0.3549, 0.662], ["O", 0.6227, 0.8382, 0.8985], ["O", 0.7137, 0.0348, 0.8537], ["O", 0.4434, 0.0326, 0.8783], ["O", 0.3789, 0.3903, 0.4351], ["O", 0.5447, 0.5433, 0.8792], ["O", 0.5828, 0.3343, 0.6097], ["Ta", 0.0876, 0.3144, 0.772], ["La", 0.7697, 0.7293, 0.5468], ["O", 0.1426, 0.1401, 0.9847], ["Ta", 0.348, 0.5951, 0.6721], ["La", 0.9025, 0.9965, 0.8141], ["Ta", 0.5357, 0.3931, 0.8503], ["O", 0.9954, 0.0499, 0.4739], ["O", 0.5283, 0.7904, 0.8225], ["La", 0.6527, 0.4887, 0.6587], ["O", 0.025, 0.8734, 0.9694], ["O", 0.0077, 0.7644, 0.7047], ["La", 0.3004, 0.2479, 0.9282], ["O", 0.4207, 0.1452, 0.6005], ["O", 0.3615, 0.8059, 0.8797], ["O", 0.5047, 0.651, 0.6865], ["O", 0.256, 0.9287, 0.8229], ["O", 0.9349, 0.7055, 0.5795], ["O", 0.6494, 0.1293, 0.981], ["O", 0.2899, 0.9843, 0.9502], ["Ta", 0.3494, 0.7872, 0.8154], ["O", 0.7519, 0.699, 0.7076], ["O", 0.7776, 0.3074, 0.4595], ["Ta", 0.8941, 0.7504, 0.7493], ["Ta", 0.8057, 0.2038, 0.7317], ["O", 0.8835, 0.3244, 0.7664], ["La", 0.781, 0.1777, 0.9102], ["Ta", 0.5105, 0.7522, 0.4748], ["O", 0.9588, 0.267, 0.9554], ["Ta", 0.94, 0.0594, 0.5354], ["O", 0.5184, 0.0114, 0.7993], ["O", 0.4747, 0.2761, 0.9597], ["O", 0.088, 0.1663, 0.7964], ["O", 0.6938, 0.6832, 0.6237], ["O", 0.3125, 0.4961, 0.7175], ["O", 0.7952, 0.2451, 0.6777], ["La", 0.8504, 0.2728, 0.6073], ["O", 0.2565, 0.6539, 0.8276], ["O", 0.535, 0.7463, 0.5282], ["O", 0.259, 0.328, 0.7714], ["O", 0.8467, 0.4689, 0.6392], ["La", 0.7154, 0.6528, 0.9056], ["O", 0.5151, 0.5805, 0.457], ["O", 0.1256, 0.5682, 0.8913], ["O", 0.334, 0.7524, 0.4612], ["Ta", 0.855, 0.4238, 0.8221], ["O", 0.5315, 0.8937, 0.6336], ["O", 0.2217, 0.1082, 0.8786], ["O", 0.9597, 0.4805, 0.4614]]}, "structure_after_r2scan": {"lattice_angstrom": [[10.99, 0.0, 0.0], [0.0, 10.99, 0.0], [0.0, 0.0, 32.653]], "sites_fractional": [["Si", 0.9671, 0.9908, 0.4275], ["Si", 0.2835, 0.281, 0.4214], ["Si", 0.0263, 0.5326, 0.4198], ["Si", 0.2418, 0.7222, 0.4216], ["Si", 0.5345, 0.0162, 0.4205], ["Si", 0.7232, 0.2315, 0.419], ["Si", 0.4724, 0.4956, 0.417], ["Si", 0.7677, 0.7796, 0.4202], ["Ge", 0.1242, 0.374, 0.3817], ["Si", 0.3832, 0.1275, 0.3829], ["Ge", 0.1245, 0.8811, 0.3879], ["Si", 0.3686, 0.6267, 0.3737], ["Ge", 0.619, 0.3788, 0.3798], ["Si", 0.8747, 0.1288, 0.3807], ["Ge", 0.6283, 0.8773, 0.3754], ["Si", 0.8792, 0.635, 0.3806], ["Si", 0.9995, 0.2495, 0.3378], ["Ge", 0.2512, 0.0021, 0.3401], ["Si", 0.0044, 0.7573, 0.3384], ["Ge", 0.2462, 0.4961, 0.3343], ["Si", 0.499, 0.2499, 0.3367], ["Ge", 0.7565, 0.0058, 0.3347], ["Si", 0.4995, 0.7502, 0.3353], ["Ge", 0.7538, 0.504, 0.338], ["Si", 0.1236, 0.1264, 0.2945], ["Si", 0.3764, 0.3736, 0.2945], ["Si", 0.1236, 0.6264, 0.2945], ["Si", 0.3764, 0.8736, 0.2945], ["Si", 0.6236, 0.1264, 0.2945], ["Si", 0.8764, 0.3736, 0.2945], ["Si", 0.6236, 0.6264, 0.2945], ["Si", 0.8764, 0.8736, 0.2945], ["Si", 0.9986, 0.0014, 0.2534], ["Si", 0.2514, 0.2486, 0.2534], ["Si", 0.9986, 0.5014, 0.2534], ["Si", 0.2514, 0.7486, 0.2534], ["Si", 0.4986, 0.0014, 0.2534], ["Si", 0.7514, 0.2486, 0.2534], ["Si", 0.4986, 0.5014, 0.2534], ["Si", 0.7514, 0.7486, 0.2534], ["Ge", 0.1236, 0.3736, 0.2113], ["Si", 0.3764, 0.1264, 0.2113], ["Ge", 0.1236, 0.8736, 0.2113], ["Si", 0.3764, 0.6264, 0.2113], ["Ge", 0.6236, 0.3736, 0.2113], ["Si", 0.8764, 0.1264, 0.2113], ["Ge", 0.6236, 0.8736, 0.2113], ["Si", 0.8764, 0.6264, 0.2113], ["Si", 0.9986, 0.2486, 0.1683], ["Ge", 0.2514, 0.0014, 0.1683], ["Si", 0.9986, 0.7486, 0.1683], ["Ge", 0.2514, 0.5014, 0.1683], ["Si", 0.4986, 0.2486, 0.1683], ["Ge", 0.7514, 0.0014, 0.1683], ["Si", 0.4986, 0.7486, 0.1683], ["Ge", 0.7514, 0.5014, 0.1683], ["Si", 0.1236, 0.1264, 0.1262], ["Si", 0.3764, 0.3736, 0.1262], ["Si", 0.1236, 0.6264, 0.1262], ["Si", 0.3764, 0.8736, 0.1262], ["Si", 0.6236, 0.1264, 0.1262], ["Si", 0.8764, 0.3736, 0.1262], ["Si", 0.6236, 0.6264, 0.1262], ["Si", 0.8764, 0.8736, 0.1262], ["Si", 0.005, 0.994, 0.0854], ["Si", 0.2517, 0.2503, 0.0835], ["Si", 0.9921, 0.5057, 0.0847], ["Si", 0.2554, 0.7479, 0.086], ["Si", 0.4994, 0.9969, 0.0841], ["Si", 0.7571, 0.246, 0.0844], ["Si", 0.5009, 0.4936, 0.0855], ["Si", 0.7455, 0.7527, 0.083], ["Ge", 0.1063, 0.3683, 0.0431], ["Si", 0.3829, 0.1244, 0.042], ["Ge", 0.1178, 0.8549, 0.0431], ["Si", 0.375, 0.6173, 0.045], ["Ge", 0.6251, 0.3663, 0.0426], ["Si", 0.8818, 0.1156, 0.0429], ["Ge", 0.6056, 0.8618, 0.037], ["Si", 0.8763, 0.6374, 0.0409], ["Si", 0.0132, 0.2187, 0.9978], ["Ge", 0.2307, 0.0107, 0.0038], ["Si", 0.9988, 0.7388, 0.9896], ["Ge", 0.2183, 0.5181, 0.0043], ["Si", 0.5322, 0.2201, 0.9999], ["Ge", 0.739, 0.0042, 0.0006], ["Si", 0.498, 0.7054, 0.9953], ["Ge", 0.7326, 0.5165, 0.0016], ["La", 0.3228, 0.5948, 0.9023], ["Ta", 0.5023, 0.0334, 0.7417], ["O", 0.4395, 0.5457, 0.7902], ["O", 0.0538, 0.3533, 0.5201], ["La", 0.9895, 0.4848, 0.9356], ["Ta", 0.1862, 0.2538, 0.5215], ["O", 0.8794, 0.0674, 0.7462], ["O", 0.4917, 0.1026, 0.6835], ["O", 0.9092, 0.7058, 0.947], ["Ta", 0.4116, 0.4149, 0.7583], ["O", 0.2976, 0.2813, 0.6516], ["Ta", 0.9346, 0.8921, 0.9176], ["O", 0.7546, 0.8379, 0.7768], ["O", 0.6226, 0.6305, 0.9815], ["O", 0.2341, 0.7267, 0.67], ["O", 0.854, 0.2171, 0.5294], ["O", 0.5413, 0.4234, 0.7225], ["O", 0.2413, 0.4479, 0.9549], ["Ta", 0.4042, 0.3156, 0.6051], ["O", 0.2362, 0.2333, 0.4673], ["La", 0.0271, 0.6629, 0.8387], ["O", 0.9988, 0.8232, 0.7827], ["O", 0.8637, 0.5316, 0.8667], ["O", 0.6308, 0.1534, 0.7491], ["O", 0.7588, 0.9166, 0.6555], ["O", 0.1213, 0.1105, 0.5384], ["O", 0.8511, 0.2811, 0.8523], ["O", 0.6922, 0.7449, 0.4622], ["O", 0.4678, 0.2999, 0.7994], ["Ta", 0.5562, 0.9365, 0.8567], ["O", 0.1356, 0.6237, 0.4357], ["O", 0.3335, 0.7863, 0.7574], ["O", 0.1055, 0.6287, 0.982], ["O", 0.6715, 0.4408, 0.8159], ["La", 0.1741, 0.8728, 0.7166], ["O", 0.8407, 0.9262, 0.5284], ["O", 0.6058, 0.2812, 0.8822], ["O", 0.2601, 0.9849, 0.6629], ["O", 0.4128, 0.7119, 0.9561], ["O", 0.3359, 0.0639, 0.7454], ["O", 0.6311, 0.123, 0.4352], ["O", 0.3607, 0.3614, 0.8723], ["Ta", 0.6441, 0.8102, 0.6631], ["O", 0.8726, 0.802, 0.872], ["O", 0.0644, 0.3081, 0.7133], ["Ta", 0.8792, 0.3746, 0.4988], ["O", 0.5538, 0.8835, 0.7185], ["O", 0.0431, 0.2874, 0.6229], ["O", 0.3114, 0.3256, 0.5552], ["O", 0.777, 0.4744, 0.9511], ["O", 0.8691, 0.6001, 0.7789], ["La", 0.5697, 0.6965, 0.7579], ["La", 0.3077, 0.1437, 0.8153], ["O", 0.0269, 0.4363, 0.8099], ["O", 0.3929, 0.4882, 0.6261], ["La", 0.9472, 0.637, 0.6405], ["O", 0.8012, 0.4799, 0.5308], ["O", 0.7963, 0.97, 0.9496], ["O", 0.9307, 0.0397, 0.888], ["O", 0.104, 0.8659, 0.8959], ["Ta", 0.4091, 0.0248, 0.6425], ["O", 0.145, 0.5077, 0.6511], ["O", 0.5063, 0.926, 0.4591], ["Ta", 0.2557, 0.9494, 0.8947], ["O", 0.8695, 0.8792, 0.4343], ["O", 0.9248, 0.0781, 0.5891], ["Ta", 0.1396, 0.3438, 0.6625], ["O", 0.6108, 0.8333, 0.8968], ["O", 0.6969, 0.0306, 0.8527], ["O", 0.4317, 0.034, 0.8793], ["O", 0.3773, 0.3909, 0.4342], ["O", 0.5332, 0.5404, 0.8798], ["O", 0.571, 0.3288, 0.6093], ["Ta", 0.0733, 0.3126, 0.773], ["La", 0.7649, 0.7288, 0.5447], ["O", 0.1369, 0.1415, 0.9851], ["Ta", 0.3281, 0.5896, 0.6705], ["La", 0.8864, 0.9869, 0.8167], ["Ta", 0.5241, 0.389, 0.8517], ["O", 0.9907, 0.0543, 0.4716], ["O", 0.51, 0.7871, 0.821], ["La", 0.6318, 0.4934, 0.6558], ["O", 0.0164, 0.8799, 0.9709], ["O", 0.9841, 0.7593, 0.7036], ["La", 0.2934, 0.2471, 0.9305], ["O", 0.4084, 0.1386, 0.599], ["O", 0.3509, 0.8089, 0.8793], ["O", 0.4825, 0.6519, 0.6845], ["O", 0.2383, 0.9329, 0.8248], ["O", 0.9247, 0.7025, 0.5804], ["O", 0.6428, 0.1314, 0.9815], ["O", 0.2815, 0.9838, 0.9509], ["Ta", 0.3313, 0.7916, 0.8152], ["O", 0.7312, 0.7002, 0.7068], ["O", 0.7738, 0.3067, 0.4586], ["Ta", 0.8734, 0.7443, 0.7496], ["Ta", 0.7884, 0.1986, 0.7335], ["O", 0.8691, 0.3215, 0.7665], ["La", 0.7729, 0.175, 0.9111], ["Ta", 0.5092, 0.7513, 0.4732], ["O", 0.9525, 0.2672, 0.9555], ["Ta", 0.9358, 0.0612, 0.5332], ["O", 0.4978, 0.0072, 0.7994], ["O", 0.4688, 0.2813, 0.9612], ["O", 0.0765, 0.1647, 0.7972], ["O", 0.6811, 0.6897, 0.6232], ["O", 0.2982, 0.4888, 0.7155], ["O", 0.7876, 0.2311, 0.679], ["La", 0.8337, 0.2563, 0.6094], ["O", 0.241, 0.6572, 0.8274], ["O", 0.5337, 0.7436, 0.5267], ["O", 0.2444, 0.3318, 0.7734], ["O", 0.8253, 0.4626, 0.6378], ["La", 0.706, 0.6499, 0.9068], ["O", 0.5168, 0.5809, 0.4548], ["O", 0.1148, 0.5694, 0.8918], ["O", 0.3329, 0.7506, 0.46], ["Ta", 0.8395, 0.4193, 0.8224], ["O", 0.5035, 0.8862, 0.6339], ["O", 0.2108, 0.1118, 0.8807], ["O", 0.9565, 0.4801, 0.4601]]}, "definitions": "The barrier for holes is the channel's valence edge less the insulator's, and that for electrons is the insulator's conduction edge less the channel's. By our own rule, the glass's valence edge passes over one filled level for every 20 anions, which in oxides usually puts it 0.2 to 0.7 eV under the highest, and with nitrogen can put it further. Its conduction edge passes over up to as many empty levels that are spread over fewer than ten atoms.", "run_times": ["r²SCAN and HSE06 on the channel's crystal in our DFT code (8 atoms): 120 s on 16 vCPUs (Intel Xeon).", "melt, quench and vibrations of the glass with PET-MAD, 6 runs (93 atoms): 1,301 to 1,402 s each on 4 vCPUs (AMD EPYC).", "r²SCAN relaxation of the glass in our DFT code, 6 runs (93 atoms): 274 to 782 s each on 16 vCPUs (AMD EPYC, Intel Xeon).", "levels of the glass in our DFT code, once with HSE06 and twice with dielectric-dependent PBE0, 6 runs (93 atoms): 253 to 1,895 s each on 16 vCPUs (AMD EPYC, Intel Xeon).", "melt and quench of the insulator on the channel with PET-MAD, 10 runs (209 atoms): 513 to 1,065 s each on 16 vCPUs (AMD EPYC, Intel Xeon).", "r²SCAN relaxation of the stack in our DFT code, 10 runs (209 atoms): 185 to 395 s each on 16 vCPUs (AMD EPYC, Intel Xeon)."]}